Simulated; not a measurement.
{"formula": "CaSeO4", "space_group": "I4_1/amd", "property": "orbital make-up of the electronic states", "method": {"name": "r²SCAN, with Löwdin's projections of the states", "program": "our DFT code", "known_error": "In our tests on 61 crystals, our DFT code and VASP agreed within 0.05 eV on a centre and 1 point on a share nine times in ten, but another choice of orbitals often changes a share by 10 to 60% of itself, and typically moves a centre by 0.1 eV, or by 0.3 for an early metal's d and 0.7 for a metal's p."}, "notes": ["Our DFT code projects the states on free atoms' orbitals, made orthogonal by Löwdin's method, and our own script averages over energy, so counts and shares are approximate.", "A shell's centre is the mean energy of the middle 80% of its filled states, over all its element's atoms, and its marks are the means around their 10% and 90% points. Its count includes its share of the bonds, so a formally empty shell has one too.", "What a shell has below the lowest energy that is counted, as in the 2s bands of N, O and F, is left out, so its count can be short.", "Energies are from the valence-band top, and states are counted down to −12 eV. A shell may have gaps between its marks, so its centre is a mean and needn't be a level. Weight in a distant band can pull a mark far out, and the centre too.", "The shares of the highest filled and the lowest empty state are means over any states that are degenerate with them. Those within 0.3 eV can differ, since a flatter band nearby can outweigh that state.", "The empty d shell of Ca is projected on for the shares, and not for the counts.", "The d shell of Ca is wide enough to take in part of the neighbours' states, so its weight in the filled states can be too high.", "These states are calculated without spin–orbit coupling, which would split Se 4p.", "The remaining notes are on the crystal's structure and ground state.", "The gap in r²SCAN is typically 20 to 30% too narrow, by our tests."], "caution": "Some of these results are doubtful; see the notes after them.", "values": {"filled_shells": {"Se 4p": {"electrons_per_atom": 1.4, "centre_eV": -5.18, "lower_mark_eV": -5.5, "upper_mark_eV": -3.9}, "O 2p": {"electrons_per_atom": 5.0, "centre_eV": -1.99, "lower_mark_eV": -5.5, "upper_mark_eV": -0.3}}, "shares_within_0.3_eV_of_the_valence_band_top_percent": {"O 2p": 98, "Ca 3d": 1, "the rest": 1}, "shares_within_0.3_eV_of_the_conduction_band_bottom_percent": {"O 2p": 30, "Ca 3d": 5, "the rest": 65}, "shares_of_the_highest_filled_state_percent": {"O 2p": 99, "the rest": 1}, "shares_of_the_lowest_empty_state_percent": {"O 2p": 27, "Ca 3d": 5, "the rest": 68}}, "structure": {"origin_choice": 2, "cell": {"a": 7.219, "c": 6.324}, "sites": [["Ca", "4a", 0, 0.75, 0.125], ["Se", "4b", 0, 0.25, 0.375], ["O", "16h", 0, 0.072, 0.2129]], "relaxed_in": "r²SCAN", "starting_structure": "a calculated one from the Open Quantum Materials Database"}, "ground_state": {"method": "r²SCAN", "program": "our DFT code", "energy_above_hull_meV_per_atom": 0, "magnetic_order": "none"}, "notes_on_the_results": {"notes": ["The rest of the states lies in shells that aren't named, such as most elements' outer s, or in no orbital, as between the atoms. At the conduction-band bottom it is so large that the named shells are a poor description. Most metals' empty p shells aren't projected on, so their neighbours' counts and shares take in part of that weight."]}, "run_times": {"this_property": ["Our DFT code, r²SCAN single point with density of states, 2 runs (12 atoms, 6×6×6 k-mesh, 12×12×12 k-mesh for the density of states): 13 to 14 s each on 16 vCPUs (AMD EPYC).", "Of these, the runs added for the analysis of the shells (methods run: r²SCAN) used 3.5 vCPU-minutes.", "Of these, the runs added for the analysis of the band edges (methods run: r²SCAN) used 3.7 vCPU-minutes.", "A calculation may also rest on runs that weren't added for it."]}}